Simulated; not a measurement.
{"formula": "HfNi3", "space_group": "R-3m", "property": "Bader charges", "method": {"name": "r²SCAN, with Bader's analysis of the density", "program": "our DFT code", "known_error": "In our tests on over 100 crystals, our DFT code's and VASP's mean charges of an element differed by 0.01 e in the median, and by about 0.3 e at most, in perchlorates, where our DFT code's match a calculation with all the electrons."}, "notes": ["A Bader charge is not an oxidation state: in a salt it's usually smaller, and in an alloy it also counts how the atoms share the space.", "Our own script averages the atoms' charges, and gives any maximum of the density on a bond between two like atoms of a non-metal or metalloid to those atoms.", "Electrons between the atoms, as in an electride, count as an atom's unless the density has a maximum there.", "The values leave out spin–orbit coupling."], "structure": {"cell": {"a": 5.235, "c": 19.082}, "sites": [["Hf", "3a", 0, 0, 0], ["Hf", "6c", 0, 0, 0.2185], ["Ni", "9e", 0.5, 0, 0], ["Ni", "18h", 0.1551, 0.8449, 0.5567]], "relaxed_in": "r²SCAN", "starting_structure": "a calculated one from the Materials Project"}, "values": {"mean_charges_e": {"Hf": 1.63, "Ni": -0.54}, "mean_basin_volumes_Å3": {"Hf": 12.1, "Ni": 12.7}}, "ground_state": {"method": "r²SCAN", "program": "our DFT code", "energy_above_hull_meV_per_atom": 0, "magnetic_order": "none"}, "run_times": {"this_property": ["Our DFT code, r²SCAN single point with Bader charges (12 atoms, 675 k-points): 40 s on 4 vCPUs (AMD EPYC)."]}}